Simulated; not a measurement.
{"formula": "CoF2", "space_group": "Pbcn", "property": "band gap", "method": {"name": "HSE06, without phonons or spin–orbit coupling", "program": "dft", "known_error": "In our tests on 44 magnetic insulators of 3d metals, HSE06 missed the measured gap, mostly an edge of absorption, by 0.7 eV on average, and was usually too wide."}, "notes": ["HSE06's band edges were sought on its k-mesh, at points where the ground state's bands lie at or near their edges, and where its own levels pointed to a narrower gap. So a place that symmetry doesn't fix is usually taken from those bands, and is only rough.", "Excitations within a partly filled d shell can absorb light far below this gap.", "Coordinates of k are in the reciprocal axes of the conventional cell.", "The remaining notes are on the crystal's structure and ground state.", "r²SCAN+U can choose the wrong magnetic order, or give one to a crystal that really has none."], "caution": "The crystal's structure or ground state is in some doubt; see the notes after the results.", "values": {"band_gap_eV": 4.99, "gap_type": "indirect", "valence_top_at": "near k = (0.4, 0.5, 0.18)", "conduction_bottom_at": "Γ", "least_direct_gap_eV": 5.1, "least_direct_gap_at": "near k = (0.34, 0.5, 0.1)", "sizes_of_the_largest_moments_within_atomic_spheres_μB": {"Co": 2.65}}, "measured": ["Measured on CoF2 (rutile, P42/mnm): ordered moment 2.57 μB (powder, for Co, neutron diffraction).", "Measured on CoF2 (P42/mnm): ordered moment 2.57 μB (for Co, at a low temperature)."], "structure": {"cell": {"a": 4.527, "b": 5.775, "c": 5.301}, "sites": [["Co", "4c", 0, 0.1446, 0.25], ["F", "8d", 0.2316, 0.1199, 0.5829]], "relaxed_in": "r²SCAN+U (U = 2.3 eV on Co)", "starting_structure": "a calculated one from the Alexandria database"}, "ground_state": {"method": "r²SCAN+U", "program": "dft", "energy_above_hull_meV_per_atom": 14, "band_gap_eV": 3.8, "magnetic_order": "antiferromagnetic"}, "notes_on_the_results": {"notes": ["The remaining notes are on the crystal's structure and ground state.", "The crystal lies 14 meV per atom above another structure of this formula, a measured one (COD 2103614) in space group P4_2/mnm."]}, "run_times": {"this_property": ["HSE06 single point with band energies (12 atoms, 36 k-points, bands at 8 k-points, spin-polarised): 28 s on 16 vCPUs (AMD EPYC)."]}}